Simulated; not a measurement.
{"formula": "NaCdIn2(PO4)3", "space_group": "C2/c", "property": "electric field gradients and quadrupole couplings", "method": {"name": "r²SCAN", "program": "dft", "known_error": "In our tests on 74 crystals, 83 quadrupole couplings of various elements lay typically 10% from the measured ones, and within 25% four times in five, though small ones can be far off."}, "notes": ["The gradients are for atoms at rest. Vzz is the tensor's principal value of largest size. A coupling is the size of eQVzz/h, for the isotope's tabulated quadrupole moment Q (Stone, IAEA, INDC(NDS)-0833, 2021). A site's number counts its element's sites in the structure's order.", "Spin–orbit coupling is left out, which can move the gradients at and beside In. In our tests it moved some heavy elements' by next to nothing, and Bi's in Bi₂Se₃ by over half.", "The remaining notes are on the crystal's structure and ground state.", "The gap in r²SCAN is typically 20 to 30% too narrow, by our tests."], "caution": "Some of these results are doubtful; see the notes after them.", "values": {"sites": {"Na": {"Vzz_1e21_V_per_m2": 1.71, "asymmetry": 0.31, "isotope": "23Na", "quadrupole_coupling_size_MHz": 4.3, "highest_NQR_line_MHz": 2.18}, "Cd": {"Vzz_1e21_V_per_m2": -5.68, "asymmetry": 0.75}, "In": {"Vzz_1e21_V_per_m2": 5.46, "asymmetry": 0.2, "Vzz_axis": "at 69° to its shortest bond (to O)", "isotope": "115In", "quadrupole_coupling_size_MHz": 102, "highest_NQR_line_MHz": 16.9}, "P1": {"Vzz_1e21_V_per_m2": -0.061, "asymmetry": 0.79}, "P2": {"Vzz_1e21_V_per_m2": 1.88, "asymmetry": 0.74}, "O1": {"Vzz_1e21_V_per_m2": 9.31, "asymmetry": 0.67, "isotope": "17O", "quadrupole_coupling_size_MHz": 5.76, "highest_NQR_line_MHz": 1.61}, "O2": {"Vzz_1e21_V_per_m2": 9.91, "asymmetry": 0.32, "isotope": "17O", "quadrupole_coupling_size_MHz": 6.13, "highest_NQR_line_MHz": 1.8}, "O3": {"Vzz_1e21_V_per_m2": 8.56, "asymmetry": 0.22, "isotope": "17O", "quadrupole_coupling_size_MHz": 5.3, "highest_NQR_line_MHz": 1.57}, "O4": {"Vzz_1e21_V_per_m2": 9.44, "asymmetry": 0.88, "isotope": "17O", "quadrupole_coupling_size_MHz": 5.84, "highest_NQR_line_MHz": 1.57}, "O5": {"Vzz_1e21_V_per_m2": 10.7, "asymmetry": 0.22, "isotope": "17O", "quadrupole_coupling_size_MHz": 6.64, "highest_NQR_line_MHz": 1.97}, "O6": {"Vzz_1e21_V_per_m2": 9.81, "asymmetry": 0.81, "isotope": "17O", "quadrupole_coupling_size_MHz": 6.07, "highest_NQR_line_MHz": 1.66}}}, "structure": {"cell": {"a": 12.568, "b": 12.994, "c": 6.599, "beta": 115.32}, "sites": [["Na", "4a", 0, 0, 0], ["Cd", "4e", 0, 0.2378, 0.25], ["In", "8f", 0.2199, 0.3499, 0.131], ["P", "4e", 0, 0.7873, 0.25], ["P", "8f", 0.2443, 0.3901, 0.6364], ["O", "8f", 0.0471, 0.282, 0.9606], ["O", "8f", 0.0932, 0.1401, 0.7351], ["O", "8f", 0.1257, 0.1009, 0.3151], ["O", "8f", 0.1732, 0.3373, 0.4064], ["O", "8f", 0.1914, 0.4943, 0.6458], ["O", "8f", 0.2298, 0.3192, 0.8151]], "relaxed_in": "r²SCAN", "starting_structure": "a measured one from the Crystallography Open Database"}, "ground_state": {"method": "r²SCAN", "program": "dft", "energy_above_hull_meV_per_atom": 0, "magnetic_order": "none"}, "notes_on_the_results": {"notes": ["By Löwdin's projections, In's p orbital along the axis of Vzz holds 0.35 electrons, and the two across it 0.38 each on average. These counts move charge from anions to cations, so they compare only between sites with like neighbours, and to about 0.03 electron. In our tests an imbalance of under 0.2 electron followed the gradient poorly.", "Where the asymmetry is near 1, Vzz's sign and axis say little."]}, "run_times": {"this_property": ["r²SCAN single point with electric field gradients (38 atoms, 90 k-points): 20 s on 16 vCPUs (AMD EPYC).", "r²SCAN single point (38 atoms, 90 k-points): 26 s on 16 vCPUs (AMD EPYC).", "Together these used 12 vCPU-minutes."]}}